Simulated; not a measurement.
{"formula": "LiLuTeS", "space_group": "P3m1", "property": "relaxed structure and formation energy", "method": {"name": "r²SCAN+rVV10", "program": "dft"}, "notes": ["A learned potential took the relaxation's first steps, and DFT finished it. No distortion of lower symmetry was looked for, except any that an order of spins or orbitals brings, so the crystal may be unstable against one.", "The values with spin–orbit coupling rest on a further run, with no atom moved. All the others leave it out.", "The hull is built from a list of measured and predicted phases of these elements, in the same method. Most of those were relaxed by a learned potential and then loosely by DFT, which in a few left the potential's cell as it was.", "Our list of phases has no other structure of this formula, so none was compared.", "The gap in r²SCAN+rVV10 is typically 20 to 30% too narrow, by our tests.", "With spin–orbit coupling a gap in r²SCAN+rVV10 is usually too narrow, so it needn't be nearer the real one than the gap without."], "values": {"formation_energy_eV_per_atom": -1.728, "energy_above_hull_meV_per_atom": 54, "cohesive_energy_eV_per_atom": 4.68, "band_gap_eV": 2.01, "gap_is_direct": false, "least_direct_gap_eV": 2.99, "density_g_per_cm3": 5.63, "volume_Å3_per_atom": 25.18, "magnetic_order": "none", "formation_energy_with_spin_orbit_eV_per_atom": -1.722, "band_gap_with_spin_orbit_eV": 1.73, "least_direct_gap_with_spin_orbit_eV": 2.67, "dimensions_of_bonding": 3, "is_polar": true, "nearest_neighbours_Å": {"Li–S": 2.37, "Lu–S": 2.67, "Li–Te": 2.74}, "neighbours": {"Li": "1 S at 2.37 Å and 3 Te at 2.74 Å [LiSTe₃ tetrahedron, angles 97 to 120°]", "Lu": "3 S at 2.67 Å and 3 Te at 3.05 Å [LuS₃Te₃ octahedron, angles 85 to 101°]", "Te": "3 Li at 2.74 Å and 3 Lu at 3.05 Å", "S": "1 Li at 2.37 Å and 3 Lu at 2.67 Å"}, "lowest_mixture_of_other_formulas": [{"formula": "LiLuS2", "space_group": "R-3m", "share_of_atoms": 0.5, "formation_energy_eV_per_atom": -2.108, "structure_is_by_analogy": true}, {"formula": "LiLuTe2", "space_group": "P-3m1", "share_of_atoms": 0.5, "formation_energy_eV_per_atom": -1.457, "structure_is_from": "Alexandria"}], "energy_above_that_mixture_meV_per_atom": 54}, "structure": {"cell": {"a": 4.114, "c": 6.872}, "sites": [["Li", "1a", 0, 0, 0], ["Lu", "1b", "1/3", "2/3", 0.4781], ["Te", "1c", "2/3", "1/3", 0.1997], ["S", "1a", 0, 0, 0.6548]], "relaxed_in": "r²SCAN+rVV10", "before_relaxation": {"source": "a calculated one, made by putting other elements into a structure from the Materials Project or the Crystallography Open Database and relaxing it with the learned potential PET-OMat", "space_group": "P3m1", "cell": {"a": 4.141, "c": 6.924}, "sites": [["Li", "1a", 0, 0, 0], ["Lu", "1b", "1/3", "2/3", 0.4791], ["Te", "1c", "2/3", "1/3", 0.2008], ["S", "1a", 0, 0, 0.6537]]}}, "notes_on_the_results": {"notes": ["Through its 3 Te and 1 S, Li shares edges with 3 Lu, and corners with 6 Li (Li–Te–Li 97°) and 6 Lu. Through its 3 Te and 3 S, Lu shares edges with 3 Li and 6 Lu, and corners with 6 Li.", "The formation energy is relative to bcc Li, hcp Lu (ferromagnetic in r²SCAN+rVV10, unlike the real metal; the moments lower that metal by about 25 meV per Lu atom), trigonal Te and orthorhombic S₈.", "No moments survive from a start with parallel spins.", "The band gap is indirect, from Γ to a point near k = (0, 0.43, 0.39). The least direct gap lies at Γ. Here k is in the reciprocal axes of the conventional cell."], "on_the_method": {"known_error": "On compounds with a large volume per atom in our tests, it missed measured formation enthalpies by 0.06 eV per atom and volumes by 1.7% on average. Its competing phases and elements may have used any of our builds. Put on one zero, their energies agreed within 0.13 meV per atom in nine of ten, but about one magnetic run in fifty ended in another state."}}, "run_times": {"relaxation_and_ground_state": ["The learned potential PET-MAD, first guess at the structure, which DFT may not use (4 atoms): 14 s on 4 vCPUs (AMD EPYC).", "r²SCAN+rVV10 single point, 3 runs (4 atoms): from 5 s (75 k-points) to 16 s (144 k-points, spin-polarised) on 4 vCPUs (Intel Xeon), summing to 36 s.", "r²SCAN+rVV10 relaxation (4 atoms, 144 k-points, 5 steps): 21 s on 4 vCPUs (Intel Xeon).", "r²SCAN+rVV10 single point with band energies, 2 runs (4 atoms, 144 k-points): 6 s (bands at 19 k-points) and 10 s (bands at 83 k-points) on 4 vCPUs (Intel Xeon).", "r²SCAN+rVV10+SOC single point with band energies (4 atoms, 75 k-points, bands at 11 k-points): 13 s on 4 vCPUs (Intel Xeon).", "r²SCAN+rVV10+SOC single point with band energies (4 atoms, 75 k-points, with a search for the band edges over many further k-points): 6 s on 16 vCPUs (Intel Xeon).", "Together these used 8.3 vCPU-minutes."]}}